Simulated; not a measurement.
{"property": "capture of carriers at a defect's level", "host": "monoclinic ZrO₂", "formula": "ZrO2", "space_group": "P2_1/c", "defect": "an interstitial Zr", "symbol": "Zr_i", "level": "(+4/+3)", "series": ["Capture at the levels of Zr_i in monoclinic ZrO₂", "Capture at the (+4/+3) level of Zr_i in monoclinic ZrO₂, alone and with a neighbouring defect", "Capture at the (+4/+3) level of interstitials in monoclinic ZrO₂", "Capture at the (+4/+3) level of interstitial Zr, in several hosts"], "method": "Every value is calculated by DFT, and not measured, in our plane-wave PAW DFT code. Each is under its method's name: the screened hybrid HSE06; DD-r²SCAN, which is r²SCAN with a share of 1/ε∞ = 0.206 of unscreened exact exchange; the middle-range hybrid HISS; or plain r²SCAN, whose gap is too narrow. The cell has 144 sites, on r²SCAN's lattice, with one mean-value k-point and smooth cutoffs centred on 510 eV (HSE06 and HISS) and 540 eV (DD-r²SCAN and r²SCAN). Each charge's start came from a search of many sites, shapes and spins in r²SCAN and HSE06. HSE06 relaxed those starts. To find two states that a downhill path joins, one charge's structure is then given the other charge and relaxed. Each method relaxed both states at those spins, and followed each along the line through the minima, with closed shells kept unpolarised. Lower electronic states were searched for at both minima's structures, and not at the other points. The points take a looser SCF tolerance than the default, which moved a test's energy by under 0.2 meV. Where the carrier leaves its orbital on the defect, the difference of the two curves is extended as a straight line. Levels have Kumagai and Oba's correction (Phys. Rev. B 89, 195205), and count from that method's own band edges. The ions beyond the cell are added, as a second vibration that a point charge displaces, to the relaxation energies, Huang–Rhys factors, light, barriers and cross-sections. Cross-sections follow Alkauskas, Yan and Van de Walle (Phys. Rev. B 90, 075202), on each method's anharmonic curves. All take HSE06's electron–phonon coupling with the bands within 26 meV of the edge, uncorrected for the cell's charge, and a point charge's Sommerfeld factor at HSE06's harmonic mean mass. That analysis is by our own code. There is no spin–orbit coupling, dispersion term, vibrational entropy or narrowing of the gap by vibrations.", "lab_check": {"result": "This kind missed most of the marks that were set before it was compared with measurements. Only its levels passed. The figures are HSE06's, mostly for Si, Ge and GaN, and no gate oxide or silicon nitride was checked.", "levels": "Passed in HSE06 and DD-r²SCAN, and missed in the other two. 55 of 57 were found, and missed by 0.13 eV on average (10% of the gap), and by up to 0.67. DD-r²SCAN's missed by 0.13, HISS's by 0.18 and r²SCAN's by 0.28. Differences within a host missed by 0.14 eV, which is 90% of their mean size, though those over 0.2 eV had the right sign in 93% of pairs. The only three in oxides (Ga₂O₃ and ZnO) were all about 0.4 eV too shallow (34 to 71% of their depth). HSE06's gaps of GaN and AlN are 8% too narrow, and the other hybrids' 5 to 16% too wide. Oxides' gaps may be further off.", "relaxation_energies": "Missed. 20 were too large by 0.17 eV on average (53% of the measured mean), as an offset and not a factor, and the other hybrids' were larger still. In GaN about 0.07 eV of that comes from how the measured ones are defined. Changes within a host were good to 28%, and those over 0.1 eV had the right sign in 96% of pairs. Ten phonon energies were 37% too low, largely as they leave out the ions beyond the cell.", "light": "Missed. All 16 energies were too low, by 0.45 eV on average (17%; DD-r²SCAN's missed by 12% and HISS's by 11%) and by up to 1.3 in ZnO, though changes over 0.2 eV within a host all had the right sign. Ten widths in GaN were within 11% on average, but their order was unreliable.", "cross_sections": "Missed badly. 30 of 44 got a value. The 16 that release under three times their relaxation energy were off by a median factor of 10, and by up to 10⁵. The other 14 were off by a median factor of about 6,000, and by up to 10¹⁰ or more, nearly all too low, as were all 7 at attractive centres.", "barriers": "Missed. The cross-sections' own had a value for only 11, which missed by 0.02 eV on average, or as much as their size. Of the 16 classical barriers on the curves, 8 were under 0.1 eV, and the rest were 0.12 to 2.3 eV. So a high barrier or a small cross-section here doesn't show that the real capture is slow."}, "known_error": "A random sample, of 69 levels of 25 defects, was repeated in HSE06 in a cell about twice as large, at one k-point. In gaps over 2 eV the levels moved by 0.3% of the gap on average, the relaxation energies by 1.5% of their mean and the barriers by 5% of theirs. In narrower gaps those were 1.3%, 7% and 27%, the last mostly in a few cases. Cross-sections typically moved under twofold, but at worst by over 10⁵ (in Ge). By the later, fuller set of those repeats, about one in nine distances between the minima, and one in seven Huang–Rhys factors, moved by 10% or more. Searching 26 crossings in all coordinates changed their barriers by about 20% of their mean, and lowered 5 by over 0.1 eV. In a small cell, VASP's HSE06 repeated 172 sums of the two relaxation energies to 0.3% of their mean in the wider gaps, and to 0.5% in the narrower. In one more it ended in another electronic state, and was 55% higher. A barrier that rests on an extended curve is rough. Searching 47 defects again, with three times the random moves, found a state that was over 0.1 eV lower at 5 of their 154 stable charges (3%), all in oxides.", "definitions": "Q is the mass-weighted distance along the straight line from the higher charge's minimum (x = 0) to the lower's (x = 1). A charge's relaxation energy is its energy at the other's structure above its own minimum. Its phonon energy is from the cell's curvature along Q about that minimum, and its Huang–Rhys factor counts the phonons in its relaxation. A barrier on the curves is the least classical energy at which the two states meet, with the carrier at its band's edge. Tunnelling or a crossing off the line can make a real activation energy far lower, and a repulsive centre's field adds to it. Marcus's is (released − λ)²/4λ, for the mean relaxation energy λ, where the two are within twofold. A capture is inverted if it releases more than the final charge's relaxation energy. Light's energies are vertical ones, between the level and that band's edge. They're given where they lie in the gap and both charges keep the carrier on the defect, and don't show that it glows. A width is at half height, for a Gaussian. It takes one vibration along the line for all those in the cell, and so is narrower than they would give wherever soft and stiff ones both take part. A cross-section is for direct capture by many phonons alone, into one final structure, and is the coefficient over √(3kT/m), with the density-of-states mass. It leaves out capture through excited or hydrogen-like states, other vibrations, Auger capture and light, so a real one can be far larger. The carrier is taken to be in its band, though many oxides trap holes by themselves. A host's atom between the sites, with an empty site beside it, has sometimes just swung aside by about 1 Å, with its bonds whole. A small v is a vacancy.", "notes_with_values_in_HSE06_unless_they_name_another_method": ["In this host HSE06 traps a hole with no defect, about 0.18 eV from its band's edge. So a defect binds one only by as much as its level is deeper than that.", "Some of these results are doubtful; see the notes after them."], "band_gap_eV": {"HSE06": 5.29, "DD-r²SCAN": 6.01, "HISS": 6.14, "r²SCAN": 4.15}, "level_above_valence_band_eV": {"HSE06": 2.96, "DD-r²SCAN": 3.29, "HISS": 3.51, "r²SCAN": 2.19}, "distance_between_the_minima_u½Å": {"HSE06": 1.51, "DD-r²SCAN": 1.52, "HISS": 1.5, "r²SCAN": 1.54}, "longest_move_of_an_atom_Å": {"HSE06": 0.08, "DD-r²SCAN": 0.08, "HISS": 0.08, "r²SCAN": 0.08}, "part_of_each_relaxation_energy_from_ions_beyond_the_cell_eV": 0.27, "states": [{"charge": 4, "net_spin_μB": 0, "structure_in_HSE06": "One Zr lies between the sites, with 7 O at 1.97 to 2.41 Å and 1 Zr at 2.69 Å.", "relaxation_energy_eV": {"HSE06": 0.83, "DD-r²SCAN": 0.87, "HISS": 0.9, "r²SCAN": 0.78}, "phonon_energy_meV": {"HSE06": 46, "DD-r²SCAN": 47, "HISS": 49, "r²SCAN": 43}, "Huang_Rhys_factor": {"HSE06": 15.0, "DD-r²SCAN": 16.0, "HISS": 16.0, "r²SCAN": 15.0}}, {"charge": 3, "net_spin_μB": 1, "structure_in_HSE06": "One Zr lies between the sites, with 7 O at 2.03 to 2.38 Å and 1 Zr at 2.57 Å.", "relaxation_energy_eV": {"HSE06": 0.84, "DD-r²SCAN": 0.88, "HISS": 0.92, "r²SCAN": 0.78}, "phonon_energy_meV": {"HSE06": 46, "DD-r²SCAN": 47, "HISS": 49, "r²SCAN": 43}, "Huang_Rhys_factor": {"HSE06": 15.0, "DD-r²SCAN": 16.0, "HISS": 16.0, "r²SCAN": 15.0}}], "electron_capture": {"reaction": "Zr_i(+4) + e⁻ → Zr_i(+3)", "centre": "attractive", "energy_released_eV": {"HSE06": 2.33, "DD-r²SCAN": 2.72, "HISS": 2.62, "r²SCAN": 1.96}, "barrier_rests_on_an_extended_curve_in": "HSE06, DD-r²SCAN, HISS and r²SCAN", "Marcus's_barrier_eV": {"HSE06": 0.66, "DD-r²SCAN": 0.98, "HISS": 0.81, "r²SCAN": 0.45}, "emitted_light_eV": {"HSE06": 1.49, "DD-r²SCAN": 1.84, "HISS": 1.71, "r²SCAN": 1.18}, "its_width_at_0_K_eV": {"HSE06": 0.52, "DD-r²SCAN": 0.53, "HISS": 0.55, "r²SCAN": 0.49}, "absorbed_light_that_frees_the_carrier_eV": {"HSE06": 3.16, "DD-r²SCAN": 3.59, "HISS": 3.52, "r²SCAN": 2.74}, "doubts_on_the_cross_section": "An attractive centre often captures much faster through its hydrogen-like states.", "direct_multiphonon_cross_section_at_300_K_cm²": {"HSE06": 2.8e-20, "DD-r²SCAN": 1.8e-22, "HISS": 3.1e-21, "r²SCAN": 1.1e-18}, "its_range_among_the_hybrids_in_decades": 2.2, "in_HSE06": {"coupling_eV_per_u½Å": 0.0055, "coupling_taken_at": "Zr_i(+3)", "Sommerfeld_factor_at_300_K": 39.0, "coefficient_at_300_K_cm³_per_s": 1.9e-13, "cross_section_cm²": {"150 K": 1.4e-20, "450 K": 1e-19}, "its_activation_energy_near_300_K_eV": 0.06}}, "hole_capture": {"reaction": "Zr_i(+3) + h⁺ → Zr_i(+4)", "centre": "repulsive", "energy_released_eV": {"HSE06": 2.96, "DD-r²SCAN": 3.29, "HISS": 3.51, "r²SCAN": 2.19}, "Marcus's_barrier_eV": {"HSE06": 1.35, "DD-r²SCAN": 1.67, "HISS": 1.86, "r²SCAN": 0.64}, "emitted_light_eV": {"HSE06": 2.13, "DD-r²SCAN": 2.42, "HISS": 2.61, "r²SCAN": 1.41}, "its_width_at_0_K_eV": {"HSE06": 0.52, "DD-r²SCAN": 0.53, "HISS": 0.54, "r²SCAN": 0.5}, "absorbed_light_that_frees_the_carrier_eV": {"HSE06": 3.8, "DD-r²SCAN": 4.17, "HISS": 4.43, "r²SCAN": 2.97}, "doubts_on_the_cross_section": "In HSE06 the capture releases over three times its relaxation energy, where one vibration gives far too little, and other routes usually take over. A point charge overstates the repulsion of so heavy or weakly screened a carrier.", "direct_multiphonon_cross_section_at_300_K_cm²": {"HSE06": "under 1e-24", "DD-r²SCAN": "under 1e-24", "HISS": "under 1e-24", "r²SCAN": "under 1e-24"}, "in_HSE06": {"coupling_eV_per_u½Å": 0.0057, "coupling_taken_at": "Zr_i(+4)", "Sommerfeld_factor_at_300_K": 4.4e-07}}, "agreement_between_methods": {"the_level_lies": {"in the gap's upper half": "HSE06, DD-r²SCAN, HISS and r²SCAN"}, "the_lower_barrier_on_the_curves_is": {"the electron's": "HSE06, DD-r²SCAN, HISS and r²SCAN"}, "the_electron's_capture_is": {"inverted": "HSE06, DD-r²SCAN, HISS and r²SCAN"}, "the_hole's_capture_is": {"inverted": "HSE06, DD-r²SCAN, HISS and r²SCAN"}, "range_of_λ_among_the_hybrids_as_percent_of_its_mean": 8}, "atoms_in_HSE06": {"orbital_that_takes_the_carrier": "By Löwdin's projections at x = 0.5 and one k-point, which can make like atoms differ, it has 36% on Zr1 (mostly d) and 33% on Zr2 (mostly d), and 1% on the half of the atoms that is furthest from the defect.", "bonds_and_near_distances_that_change_most_Å_from_+4_to_+3": ["Zr2–Zr1 2.692 → 2.574", "O3–Zr4 2.461 → 2.389", "Zr2–O10 1.968 → 2.038", "Zr2–O9 2.009 → 2.069", "Zr3–O2 2.262 → 2.204", "Zr2–O8 1.956 → 2.014"], "columns": "atom | place at x = 0, in Å from the defect's middle | move to x = 1, in Å | moments at x = 0 and 1, in μB | Bader charges likewise", "nearest_atoms": ["Zr1 | 0.00 0.00 0.00 | -0.03 -0.02 0.03 | 0.00 0.37 | 2.53 2.28", "O1 | 1.19 1.49 -0.51 | 0.00 0.02 0.01 | 0.00 0.02 | -1.33 -1.35", "O2 | 0.70 -1.13 -1.48 | 0.01 -0.05 -0.01 | 0.00 0.02 | -1.34 -1.36", "O3 | -1.64 1.10 0.64 | -0.03 0.06 -0.05 | 0.00 0.01 | -1.38 -1.38", "O4 | 0.20 -1.78 1.06 | 0.00 -0.07 0.01 | 0.00 0.02 | -1.35 -1.35", "O5 | 0.66 0.61 1.97 | 0.00 0.01 0.03 | 0.00 0.01 | -1.37 -1.37", "O6 | -1.07 0.94 -1.83 | 0.00 0.00 -0.03 | 0.00 0.00 | -1.40 -1.40", "O7 | -1.99 -1.35 0.19 | -0.01 0.01 0.01 | 0.00 0.01 | -1.40 -1.40", "Zr2 | -1.29 -0.47 2.32 | 0.03 0.02 -0.07 | 0.00 0.34 | 2.63 2.43", "Zr3 | -0.65 -2.81 -0.81 | 0.03 0.02 0.00 | 0.00 0.03 | 2.71 2.70", "Zr4 | -0.63 2.82 -0.81 | 0.00 -0.02 0.01 | 0.00 0.01 | 2.68 2.68", "O8 | -0.27 -1.15 3.83 | 0.00 0.01 0.02 | 0.00 0.02 | -1.31 -1.33", "O9 | -2.20 1.08 3.22 | -0.02 0.04 -0.02 | 0.00 0.01 | -1.36 -1.38", "O10 | -2.71 -1.66 2.96 | -0.01 0.00 0.00 | 0.00 0.02 | -1.35 -1.38"]}, "curves_in_HSE06": {"columns": "x | Q in u½Å | the cell's energy in eV above its own minimum, of Zr_i(+4) | of Zr_i(+3). Brackets mark a point that the curve leaves out, as one charge's electrons are changing their state there or before it, and a dash one that wasn't obtained.", "points": ["-2.10 | -3.17 | 2.604 | –", "-1.55 | -2.34 | 1.403 | –", "-1.02 | -1.54 | 0.603 | (2.172)", "-0.50 | -0.75 | 0.142 | 1.249", "0.00 | 0.00 | 0.000 | 0.569", "0.25 | 0.38 | 0.036 | 0.323", "0.50 | 0.75 | 0.142 | 0.144", "0.75 | 1.13 | 0.319 | 0.036", "1.00 | 1.51 | 0.565 | 0.000", "1.49 | 2.25 | 1.250 | 0.142", "2.01 | 3.04 | 2.253 | 0.603", "2.54 | 3.83 | 3.561 | 1.403", "3.09 | 4.66 | 5.233 | 2.603"]}, "host_crystal": {"primitive_cell_Å": ["5.1534 0.0000 -0.0098", "0.0000 5.2249 0.0000", "-0.8617 0.0000 5.2606"], "supercell_matrix": [[-1, -2, -1], [1, -2, 1], [-2, 1, 1]], "nearest_image_Å": 12.5, "means_over_directions_in_r²SCAN": {"optical_permittivity": 4.86, "static_permittivity": 20.1, "mean_longitudinal_optical_phonon_meV": 87}, "masses_of_one_band_and_valley_in_HSE06": {"electron": {"density_of_states": 3.1, "harmonic_mean": 1.4}, "hole": {"density_of_states": 3.3, "harmonic_mean": 2.6}}}, "notes_on_the_results": {"notes_with_values_in_HSE06_unless_they_name_another_method": ["In HSE06, DD-r²SCAN and HISS the charge correction of Zr_i(+4) is large or fits poorly, so the level is less sure."]}, "run_times": ["HSE06 relaxation and search for lower electronic states in our DFT code, 3 runs (145 atoms): 22 to 26 s each on one H100.", "HSE06 in our DFT code: both charges' relaxations, the points of both curves, and the searches for lower electronic states (145 atoms): 176 s on one H100.", "HSE06 relaxation of the perfect supercell, and band edges in the primitive cell, in our DFT code (144 atoms): 16 s on one H200.", "HSE06 electron–phonon couplings with the band edges in our DFT code (145 atoms): 128 s on one H100.", "DD-r²SCAN in our DFT code: both charges' relaxations, the points of both curves, and the searches for lower electronic states (145 atoms): 219 s on one H100.", "DD-r²SCAN relaxation of the perfect supercell, and band edges in the primitive cell, in our DFT code (144 atoms): 24 s on one H200.", "HISS in our DFT code: both charges' relaxations, the points of both curves, and the searches for lower electronic states (145 atoms): 204 s on one H100.", "HISS relaxation of the perfect supercell, and band edges in the primitive cell, in our DFT code (144 atoms): 33 s on one H200.", "r²SCAN in our DFT code: both charges' relaxations, the points of both curves, and the searches for lower electronic states (145 atoms): 669 s on 32 vCPUs (AMD EPYC 9755).", "r²SCAN relaxation of the perfect supercell, and band edges in the primitive cell, in our DFT code (144 atoms): 12 s on 32 vCPUs (AMD EPYC)."]}